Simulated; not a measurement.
{"formula": "C3H5N9O4", "space_group": "P2_1/m", "property": "effective masses", "method": {"name": "r²SCAN+rVV10 without spin–orbit coupling or phonons, as the bare bands' conductivity masses, averaged over each edge's carriers at 300 K", "program": "The DFT code and BoltzTraP2 26.3.1"}, "notes": ["A carrier's mass is the harmonic mean over directions.", "The distance to the next band is the least at one k-point, among the states within 0.1 eV of the edge.", "A density-of-states mass gives the effective density of states at 300 K, and can lie under the conductivity mass where a band isn't parabolic.", "Values are capped at 50 mₑ. A heavier mass is only rough, and the interpolation's noise can make it far too light.", "Coordinates of k are in the reciprocal axes of the conventional cell."], "caution": "The crystal's structure or ground state is in some doubt; see the notes after the results.", "values": {"electron_mass_mₑ": 22, "electron_masses_by_direction_mₑ": {"along b": 10, "at 6° from the normal to the ab plane": 40, "at 6° from a": "over 50"}, "electron_density_of_states_mass_mₑ": 14, "effective_density_of_conduction_states_at_300_K_per_cm3": 1.3e+21, "conduction_bottom_at": "near k = (0.13, 0, −0.34)", "distance_to_the_next_conduction_band_eV": 0.05, "hole_mass_mₑ": 4.4, "hole_masses_by_direction_mₑ": {"at 11° from [101]": 2.9, "along b": 3.5, "at 6° from [10−1]": 18}, "hole_density_of_states_mass_mₑ": 5.3, "effective_density_of_valence_states_at_300_K_per_cm3": 3e+20, "valence_top_at": "zone-boundary point k = (0.5, 0, −0.5)", "distance_to_the_next_valence_band_eV": 0.15}, "structure": {"cell": {"a": 7.206, "b": 5.819, "c": 9.674, "beta": 108.26}, "sites": [["C", "2e", 0.1518, 0.25, 0.2389], ["C", "2e", 0.1755, 0.25, 0.4708], ["C", "2e", 0.7651, 0.25, 0.1557], ["H", "2e", 0.4906, 0.25, 0.5282], ["H", "2e", 0.4889, 0.25, 0.1592], ["H", "2e", 0.5181, 0.25, -0.0171], ["H", "2e", 0.7739, 0.25, 0.7215], ["H", "2e", 0.8508, 0.25, 0.5884], ["O", "2e", 0.1636, 0.25, 0.8187], ["O", "2e", 0.412, 0.25, 0.7361], ["O", "2e", 0.7315, 0.25, 0.6163], ["O", "2e", 0.7808, 0.25, 0.922], ["N", "2e", 0.0463, 0.25, 0.3338], ["N", "2e", 0.0665, 0.25, 0.0937], ["N", "2e", 0.1045, 0.25, 0.5829], ["N", "2e", 0.2335, 0.25, 0.716], ["N", "2e", 0.3406, 0.25, 0.3082], ["N", "2e", 0.3522, 0.25, 0.4505], ["N", "2e", 0.5746, 0.25, 0.0932], ["N", "2e", 0.8492, 0.25, 0.2964], ["N", "2e", 0.8783, 0.25, 0.0523]], "relaxed_in": "r²SCAN+rVV10", "starting_structure": "a measured one from the Crystallography Open Database"}, "ground_state": {"method": "r²SCAN+rVV10", "program": "dft", "energy_above_hull_meV_per_atom": 487, "magnetic_order": "none"}, "notes_on_the_results": {"notes": ["Electrons, whose edge lies at a point near k = (0.13, 0, −0.34): 10.2 mₑ along b, 40.2 at 6° from the normal to the ab plane and 64 at 6° from a, with a harmonic mean of 21.7. Their density-of-states mass, with all bands and valleys, is 14.0 mₑ. At the edge's own wavevector, the next band lies 0.32 eV higher. Among the states within 0.1 eV of the edge, that vertical distance falls to about 0.05 eV.", "The remaining notes are on the crystal's structure and ground state.", "Its volume ends 7% smaller than in the measured structure from which it began. The calculation leaves out thermal and zero-point expansion.", "In our tests on crystals of molecules, so narrow a gap in r²SCAN+rVV10 was typically 25 to 40% narrower than HSE06's, which may itself be too narrow."], "on_the_method": {"known_error": "We have no test on crystals of molecules or on bands as narrow as its electrons' and holes', whose masses depend strongly on the functional, and whose real carriers often hop as small polarons."}}, "run_times": {"this_property": ["r²SCAN+rVV10 single point with band energies, 6 runs (42 atoms, 24 k-points): from 6 s (bands at 2 k-points) to 40 s (bands at 320 k-points) on 16 vCPUs, summing to 2.1 min.", "BoltzTraP2, band interpolation and Boltzmann transport (42 atoms, 4 bands, 428 irreducible k-points): 4 s on 4 vCPUs (AMD EPYC).", "Together these used 33 vCPU-minutes."]}}